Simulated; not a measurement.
{"subject": "Diffusion of one P adatom on bare TiN(100)", "series": ["Adatoms on bare TiN(100), in which the adatom changes", "P adatoms on bare faces of compounds and semiconductors, in which the substrate changes"], "substrate": "The cell has Ti₃₆N₃₆ and one adatom, in 8.96 × 8.96 Å at 90°, and is 21.9 Å high. The slab was cut from the bulk crystal, with 4 atomic layers. The lowest 2 are held at the bulk's places. Its lattice constants are r²SCAN+rVV10's. The clean slab was relaxed in each semilocal method, also from one random shake, which found nothing lower by over 0.02 eV.", "method": {"r²SCAN+rVV10": "Plane-wave PAW in the DFT code, with a cutoff of 510 eV (the middle of a smooth one), 4 × 4 k-points shifted off Γ, Gaussian smearing of 0.15 eV extrapolated to zero, and a dipole correction. Spin is collinear, with a free moment. Each site and saddle is converged to 0.03 eV/Å on DFT's own forces, and each saddle's DFT curvature along its path is negative or nearly zero, unless a doubt says otherwise. Forces had an SCF tolerance of 1e-6 eV an atom, which is looser than the default. Each energy had the default, and the program's search for lower electronic states.", "rev-vdW-DF2": "Converged in the same way in the same cell, with a cutoff of 510 eV. Its points began at r²SCAN+rVV10's, and it had no search of its own for other sites or paths.", "RPBE": "Converged in the same way in the same cell, with a cutoff of 510 eV. Its points began at r²SCAN+rVV10's, and it had no search of its own for other sites or paths.", "search": "The learned potential PET-MAD-S v1.6.0, corrected to this case's 14 r²SCAN+rVV10 points, proposed the structures. From 6 unlike places it found 2 sites and traced 1 path between sites. Exchange with the surface's atoms isn't covered. Every energy here is DFT's, but which sites a saddle joins, and the stability of each point in other directions, rest on that corrected potential.", "left_out": "The energies have no zero-point or thermal part, and no spin–orbit coupling. The cell is neutral, and the surface has no defects but those named."}, "known_errors": ["Against 87 measured barriers on flat faces, mostly of metals, r²SCAN+rVV10's median error is 26% (0.08 eV), more often too high than too low, which misses our mark of 20%. Between cases that share an adatom or a substrate and differ by over 0.1 eV, it has the right order in 169 of 186 pairs, with a mean error of 47% of the mean difference. The measurements have errors too, and those of different laboratories sometimes differ severalfold. Only 9 of them aren't on metals (Ge(001), Si(001), TiO2(110), graphene), and there the median error is 31% (0.09 eV), or 26% in PBEsol.", "Against 26 measured adsorption energies of metal atoms, nearly all on metals, r²SCAN+rVV10's median error is 26% (0.53 eV; always guessing the measured median gives 15%), and it binds too strongly in 21. That misses our mark of 10%.", "A harder search from other starts, begun on another potential, was made for 19 random cases of this sort (4 slower ones, on the less symmetric faces above all, had not ended, and may do worse). It changed 1 of 18 barriers by over 0.03 eV (+0.12 eV), and 3 more had a value in only one of the searches. Rearranged structures are only met by chance, and it met one over 0.1 eV below the usual search's lowest in 4 of those cases. In one its lowest site was 0.1 eV (3%) lower.", "Thicker or wider slabs of this sort weren't tried with an adatom."], "meanings": "An adsorption energy is from the clean slab and the free atom, and is negative where the atom binds. A barrier for hopping is the highest saddle on the lowest route that was found from the adatom's lowest site to a copy of it, less that site's energy. A structure counts as rearranged, and not as a site, if an atom of the slab has left its place, or if the adatom lies over 2 Å below where it would touch the slab from above (by covalent radii).", "doubts": ["Some of these results are doubtful; see the notes after them."], "energies_eV": {"barrier for hopping, in the easiest direction": {"r²SCAN+rVV10": 1.321, "rev-vdW-DF2": 1.357, "RPBE": 1.194}, "adsorption energy": {"r²SCAN+rVV10": -3.767, "rev-vdW-DF2": -3.747, "RPBE": -3.058}}, "agreement_between_methods": ["The barrier for hopping spans 0.163 eV among these 3 methods, or 13% of their mean size.", "The adsorption energy spans 0.709 eV among these 3 methods, or 20% of their mean size.", "They agree on the sign of each energy that more than one of them gives."], "rates_per_second": {"about": "At 25, 100, 250 and 400 °C, for crossing one copy of that saddle from the site that its barrier counts from, by transition-state theory with no tunnelling or recrossing. Every method takes r²SCAN+rVV10's prefactors, which treat the adatom alone, on a held slab, as a quantum harmonic oscillator. The prefactors haven't been checked against measurements, and an error of 0.1 eV in a barrier changes a rate 49-fold at 25 °C and 5.6-fold at 400 °C.", "hopping, in the easiest direction": {"prefactor": "6.0e12, 5.7e12, 5.5e12, 5.4e12 (from vibrations of 4.1, 4.1 and 12.8 THz at the site, and 5.2 and 7.9 THz across the saddle)", "r²SCAN+rVV10": "2.8e-10, 8.2e-6, 1.0e0, 7.0e2", "rev-vdW-DF2": "6.9e-11, 2.7e-6, 4.7e-1, 3.8e2", "RPBE": "3.9e-8, 4.3e-4, 1.7e1, 6.3e3", "fastest_over_slowest": "5.7e2, 1.6e2, 37, 17"}}, "routes_in_r²SCAN+rVV10": {"barrier for hopping, in the easiest direction": "Routes of this height span the whole plane. On the corrected potential one of them has 1 move, of 3.0 Å, and advances by (0.0, -3.0) Å."}, "sites_and_saddles_in_r²SCAN+rVV10": {"lowest site": {"nearest_neighbours_A": "1 N at 1.75, 4 Ti at 2.73", "height_over_the_clean_slab's_outermost_atom_A": 1.56, "most_displaced_atom_of_the_slab": "N, by 0.19 Å", "adatom's_Bader_charge_e": -0.13, "adatom's_Hirshfeld_moment_muB": 0.0, "change_in_the_work_function_eV": 0.7, "atoms_around_the_adatom_A": "P 0.00 0.00 0.00; N 0.00 0.00 -1.75; Ti 1.54 -1.54 -1.64; Ti -1.54 -1.54 -1.64; Ti -1.54 1.54 -1.64; Ti 1.54 1.54 -1.64; N 0.00 -3.00 -1.58; N 3.00 0.00 -1.58; N -3.00 0.00 -1.58; N 0.00 3.00 -1.58; Ti 0.00 0.00 -3.74"}, "saddle of the hop": {"energy_over_the_lowest_site_eV": 1.321, "nearest_neighbours_A": "2 Ti at 2.48", "height_over_the_clean_slab's_outermost_atom_A": 2.02, "most_displaced_atom_of_the_slab": "Ti, by 0.20 Å", "adatom's_Bader_charge_e": -0.74, "adatom's_Hirshfeld_moment_muB": 0.69, "cell's_moment_muB": 0.46, "change_in_the_work_function_eV": 1.25, "adatom's_rough_share_of_the_motion_along_the_path": 0.95, "atoms_around_the_adatom_A": "P 0.00 0.00 0.00; Ti -1.49 0.01 -1.98; Ti 1.49 0.01 -1.98; N 0.00 -1.59 -2.15; N 0.00 1.60 -2.15; N 2.99 -1.48 -2.03; N -2.99 -1.48 -2.03; N 2.99 1.50 -2.03; N -2.99 1.50 -2.03; Ti 1.50 -2.99 -2.18; Ti -1.50 -2.99 -2.18; Ti 1.50 3.00 -2.18; Ti -1.50 3.00 -2.18"}}, "clean_surface": {"work_function_eV": {"r²SCAN+rVV10": 2.79, "rev-vdW-DF2": 3.18, "RPBE": 2.71}, "top_layer's_d_band_centre_from_the_Fermi_level_eV": {"r²SCAN+rVV10": {"Ti": 0.83}}}, "free_atom": {"moment_muB": {"r²SCAN+rVV10": 3.0, "rev-vdW-DF2": 3.0, "RPBE": 3.0}}, "notes_on_the_results": {"doubts": ["For the lowest site and clean slab, the program warned in r²SCAN+rVV10 that it couldn't rule out a lower magnetic state.", "For the saddle of the hop, the program warned in RPBE that some electron density remains in the middle of the vacuum."]}, "run_times": ["r²SCAN+rVV10 relaxation of a clean slab (72 atoms): 568 s on 16 vCPUs (AMD EPYC).", "search for sites and paths on the learned potential PET-MAD-S v1.6.0 (73 atoms): 51 s on 8 vCPUs (Intel Xeon).", "r²SCAN+rVV10 single points that steer the search in the DFT code, 3 runs (73 atoms): 97 to 246 s each on 16 vCPUs (AMD EPYC, Intel Xeon).", "search for sites and paths on the learned potential PET-MAD-S v1.6.0, corrected to the DFT points so far, 3 runs (73 atoms): 205 to 318 s each on 8 vCPUs (AMD EPYC, Intel Xeon).", "r²SCAN+rVV10 points that settle a minimum, and its search for lower states, in the DFT code (73 atoms): 1,487 s on 16 vCPUs (Intel Xeon).", "r²SCAN+rVV10 points that settle a saddle, and its search for lower states, in the DFT code (73 atoms): 2,671 s on 16 vCPUs (AMD EPYC 9755).", "r²SCAN+rVV10 single point of a clean slab, with the search for lower states, in the DFT code (72 atoms): 603 s on 16 vCPUs (AMD EPYC).", "r²SCAN+rVV10 states of a free atom in the DFT code (1 atoms): 63 s on 8 vCPUs (AMD EPYC).", "r²SCAN+rVV10 single points for the adatom's vibrations in the DFT code, 2 runs (73 atoms): 437 to 1,222 s each on 16 vCPUs (AMD EPYC 9755, Intel Xeon Platinum 8488C).", "rev-vdW-DF2 relaxation of a clean slab, 2 runs (72 atoms): 22 to 269 s each on 16 vCPUs (AMD EPYC).", "rev-vdW-DF2 single point of a clean slab, with the search for lower states, in the DFT code (72 atoms): 230 s on 16 vCPUs (AMD EPYC).", "rev-vdW-DF2 states of a free atom in the DFT code (1 atoms): 55 s on 8 vCPUs (AMD EPYC 9755).", "rev-vdW-DF2 points that settle a minimum, and its search for lower states, in the DFT code (73 atoms): 489 s on 16 vCPUs (Intel Xeon).", "rev-vdW-DF2 points that settle a saddle, and its search for lower states, in the DFT code (73 atoms): 644 s on 16 vCPUs (Intel Xeon).", "RPBE relaxation of a clean slab, 2 runs (72 atoms): 26 to 219 s each on 16 vCPUs (AMD EPYC).", "RPBE single point of a clean slab, with the search for lower states, in the DFT code (72 atoms): 207 s on 16 vCPUs (AMD EPYC).", "RPBE states of a free atom in the DFT code (1 atoms): 16 s on 8 vCPUs (AMD EPYC 9755).", "RPBE points that settle a minimum, and its search for lower states, in the DFT code (73 atoms): 551 s on 16 vCPUs (Intel Xeon).", "RPBE points that settle a saddle, and its search for lower states, in the DFT code (73 atoms): 544 s on 16 vCPUs (AMD EPYC)."]}